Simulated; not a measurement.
{"material": "Al₃Sc(111) on HfGeO₄(001) (scheelite structure)", "family": "metal films on ceramics with which they would react", "design": {"metal": "Al3Sc(111)", "substrate": "HfGeO4(001)"}, "interface": "Al₃Sc(111) on HfGeO₄(001) (scheelite structure)", "metal_structure": "L1₂", "model": "A clean film on a clean face, at 0 K. It is strained to a common cell with at least six of its atoms to a layer, and never to a smaller one or a multiple of that, even where the two lattices match, so it usually meets the face at many different sites. The work of adhesion is the work to part them, or twice the metal's surface energy if that is less. The contact angle follows from it by the Young–Dupré equation.", "method": "r²SCAN+rVV10 with PAW at 450 eV, in the DFT code. The learned potential PET-MAD searched for the face's reconstruction and the film's placing, and DFT relaxed the lowest that it found, with the ceramic's lower half held and the film's outer layers rigid. There is no dipole correction. Each material's crystal and surface energy, and an insulator's band edges, were calculated once beforehand, and aren't among this design's timed runs.", "check_against_measurements": {"summary": "This method failed its check. On 45 pairs that would react, changes in the work of adhesion were 1.3 J/m² from those of liquid drops, mostly read at second hand, where 0.45 was allowed and predicting none gives 0.94. Under half of the large changes had the right sign. The drops' works were divided by 0.78, for temperature. A real drop lies on the products of its reaction, while this film lies on the unreacted crystal. The angle was not scored, and the height and any barrier are unchecked.", "properties": {}}, "warnings": ["The film is perfectly ordered, and none of its elements is let gather at a face. Its contact angle is only formal."], "caution": "Some of these results are doubtful; see the notes after them.", "work_of_adhesion_J_per_m2": 1.49, "work_to_part_J_per_m2": 1.49, "work_to_part_before_sides_relax_J_per_m2": 3.74, "work_to_part_by_PET_MAD_J_per_m2": 1.34, "given_back_as_sides_relax_J_per_m2": {"film": 0.15, "ceramic": 2.09}, "contact_angle_degrees": 90, "metal_surface_energy_J_per_m2": 1.5, "ceramic_surface_energy_mean_of_both_faces_J_per_m2": 1.44, "first_layer_above_highest_ceramic_atom_angstrom": 1.11, "first_layer_to_nearest_ceramic_atom": {"Al–O": {"least_angstrom": 1.82, "mean_angstrom": 2.43, "film_atoms": 15, "film_atoms_near_the_least": 9, "near_means_within_angstrom": 0.35}, "Al–Hf": {"least_angstrom": 3.22, "mean_angstrom": 3.59, "film_atoms": 15, "film_atoms_near_the_least": 8, "near_means_within_angstrom": 0.35}, "Al–Ge": {"least_angstrom": 2.87, "mean_angstrom": 3.34, "film_atoms": 15, "film_atoms_near_the_least": 8, "near_means_within_angstrom": 0.35}, "Sc–O": {"least_angstrom": 2.01, "mean_angstrom": 2.12, "film_atoms": 5, "film_atoms_near_the_least": 5, "near_means_within_angstrom": 0.35}, "Sc–Hf": {"least_angstrom": 3.3, "mean_angstrom": 3.53, "film_atoms": 5, "film_atoms_near_the_least": 3, "near_means_within_angstrom": 0.35}, "Sc–Ge": {"least_angstrom": 2.96, "mean_angstrom": 3.37, "film_atoms": 5, "film_atoms_near_the_least": 2, "near_means_within_angstrom": 0.35}}, "in_the_top_angstrom_of_a_cell_of_the_bare_face": "2 O, 1 Ge and 1 Hf", "area_angstrom2": 140.9, "film_principal_strains": [0.0079, -0.0301], "angle_as_laid_between_film_shortest_in_plane_bond_and_face_shortest_repeat_degrees": 0.0, "k_mesh": [3, 2, 1], "electron_barrier_with_HSE06_edges_eV": 1.71, "ceramic_HSE06_gap_on_its_mesh_eV": 6.27, "barrier_range_over_the_middle_atoms_eV": 0.64, "barrier_definition": "The bulk's HSE06 conduction edge, lined up on the electrostatic potential at the slab's middle atoms, less the slab's r²SCAN+rVV10 Fermi level. The range is the span of those atoms' line-ups. That span is between single sites of a thin, relaxed slab, and isn't the mean's error. In 173 test designs the innermost atoms alone moved the mean by at most about 0.25 eV.", "bulk_HSE06_and_r2SCAN_edges_seconds_on_16_CPUs": 67, "crystals": ["HfGeO₄ is indexed in I41/a, with a = 4.846 Å, c = 10.479 Å, as DFT relaxed it. It started from the Crystallography Open Database's entry 1001684, which PET-MAD relaxed first.", "Al₃Sc is indexed in Pm-3m, with a = 4.079 Å, as DFT relaxed it. It started from the Materials Project's entry mp-2121, which PET-MAD relaxed first."], "structure_relaxed_by_PET_MAD": {"cell_angstrom": [[-9.691, 0.0, 0.0], [-4.846, -14.537, 0.0], [0.0, 0.0, 30.035]], "elements": ["O", "O", "O", "O", "O", "O", "O", "O", "O", "O", "O", "O", "Hf", "Hf", "Hf", "Hf", "Hf", "Hf", "Ge", "Ge", "Ge", "Ge", "Ge", "Ge", "O", "O", "O", "O", "O", "O", "O", "O", "O", "O", "O", "O", "O", "O", "O", "O", "O", "O", "O", "O", "O", "O", "O", "O", "Ge", "Ge", "Ge", "Ge", "Ge", "Ge", "Hf", "Hf", "Hf", "Hf", "Hf", "Hf", "O", "O", "O", "O", "O", "O", "O", "O", "O", "O", "O", "O", "O", "O", "O", "O", "O", "O", "O", "O", "O", "O", "O", "O", "Hf", "Hf", "Hf", "Hf", "Hf", "Hf", "Ge", "Ge", "Ge", "Ge", "Ge", "Ge", "O", "O", "O", "O", "O", "O", "O", "O", "O", "O", "O", "O", "O", "O", "O", "O", "O", "O", "O", "O", "O", "O", "O", "O", "Hf", "Hf", "Hf", "Hf", "Hf", "Hf", "Ge", "Ge", "Ge", "Ge", "Ge", "Ge", "O", "O", "O", "O", "O", "O", "O", "O", "O", "O", "O", "O", "Al", "Al", "Al", "Al", "Al", "Al", "Al", "Al", "Al", "Al", "Al", "Al", "Al", "Al", "Al", "Sc", "Sc", "Sc", "Sc", "Sc", "Al", "Al", "Al", "Al", "Al", "Al", "Al", "Al", "Al", "Al", "Al", "Al", "Al", "Al", "Al", "Sc", "Sc", "Sc", "Sc", "Sc", "Al", "Al", "Al", "Al", "Al", "Al", "Al", "Al", "Al", "Al", "Al", "Al", "Al", "Al", "Al", "Sc", "Sc", "Sc", "Sc", "Sc", "Al", "Al", "Al", "Al", "Al", "Al", "Al", "Al", "Al", "Al", "Al", "Al", "Al", "Al", "Al", "Sc", "Sc", "Sc", "Sc", "Sc"], "positions_angstrom": [[-8.645, -8.508, 5.5], [-8.645, -3.663, 5.5], [-3.8, -8.508, 5.5], [-3.8, -3.663, 5.5], [-8.645, -13.354, 5.5], [-13.491, -13.354, 5.5], [-5.892, -6.03, 5.5], [-5.892, -1.184, 5.5], [-10.738, -6.03, 5.5], [-1.046, -1.184, 5.5], [-5.892, -10.876, 5.5], [-10.738, -10.876, 5.5], [-7.268, -4.846, 6.467], [-7.268, -0.0, 6.467], [-2.423, -4.846, 6.467], [-2.423, -0.0, 6.467], [-7.268, -9.692, 6.467], [-12.114, -9.692, 6.467], [-9.691, -7.269, 6.219], [-9.691, -2.423, 6.219], [-4.846, -7.269, 6.219], [-4.846, -2.423, 6.219], [-9.691, -12.115, 6.219], [-4.846, -12.115, 6.219], [-8.451, -6.388, 7.172], [-8.451, -1.542, 7.172], [-3.606, -6.388, 7.172], [-3.606, -1.542, 7.172], [-8.451, -11.233, 7.172], [-13.297, -11.233, 7.172], [-6.086, -8.15, 7.172], [-6.086, -3.304, 7.172], [-10.932, -8.15, 7.172], [-1.24, -3.304, 7.172], [-6.086, -12.996, 7.172], [-10.932, -12.996, 7.172], [-6.171, -5.685, 8.188], [-6.171, -0.84, 8.188], [-11.017, -5.685, 8.188], [-1.326, -0.84, 8.188], [-6.171, -10.531, 8.188], [-11.017, -10.531, 8.188], [-8.366, -8.852, 8.188], [-8.366, -4.007, 8.188], [-3.52, -8.852, 8.188], [-3.52, -4.007, 8.188], [-8.366, -13.698, 8.188], [-13.212, -13.698, 8.188], [-9.691, -9.692, 9.004], [-9.691, -4.846, 9.004], [-4.846, -9.692, 9.004], [-4.846, -4.846, 9.004], [-4.846, -0.0, 9.004], [-0.0, -0.0, 9.004], [-7.269, -7.269, 9.004], [-7.269, -2.423, 9.004], [-2.423, -7.269, 9.004], [-2.423, -2.423, 9.004], [-7.269, -12.114, 9.004], [-12.114, -12.114, 9.004], [-5.682, -8.392, 9.866], [-5.682, -3.546, 9.866], [-10.527, -8.392, 9.866], [-10.527, -3.546, 9.866], [-5.682, -13.237, 9.866], [-10.527, -13.237, 9.866], [-8.855, -6.145, 9.866], [-8.855, -1.3, 9.866], [-4.01, -6.145, 9.866], [-4.01, -1.3, 9.866], [-8.855, -10.991, 9.866], [-4.01, -10.991, 9.866], [-8.13, -8.387, 10.804], [-8.104, -3.533, 10.862], [-3.273, -8.39, 10.765], [-3.252, -3.534, 10.834], [-8.12, -13.208, 10.848], [-12.93, -13.23, 10.817], [-6.449, -6.154, 10.775], [-6.418, -1.321, 10.798], [-11.246, -6.149, 10.79], [-1.578, -1.311, 10.763], [-6.435, -11.027, 10.823], [-11.275, -11.007, 10.822], [-9.686, -7.25, 11.605], [-9.688, -2.382, 11.575], [-4.869, -7.293, 11.552], [-4.865, -2.409, 11.632], [-9.712, -12.11, 11.649], [-4.829, -12.132, 11.636], [-7.345, -9.748, 11.597], [-7.249, -4.846, 11.647], [-12.168, -9.711, 11.592], [-2.356, -4.822, 11.615], [-2.405, 0.006, 11.597], [-7.217, 0.009, 11.638], [-6.078, -8.86, 12.474], [-5.913, -4.035, 12.495], [-10.92, -8.798, 12.495], [-10.749, -3.978, 12.524], [-5.925, -13.706, 12.434], [-10.687, -13.754, 12.464], [-8.515, -5.7, 12.579], [-8.49, -0.911, 12.466], [-3.582, -5.809, 12.472], [-3.626, -0.91, 12.513], [-8.591, -10.551, 12.57], [-3.734, -10.538, 12.534], [-8.631, -8.143, 13.46], [-8.392, -3.297, 13.797], [-3.785, -8.146, 13.375], [-3.652, -3.336, 13.479], [-8.371, -13.027, 13.698], [-13.26, -13.006, 13.433], [-6.002, -6.448, 13.319], [-5.943, -1.611, 13.526], [-10.796, -6.347, 13.49], [-1.096, -1.55, 13.365], [-5.939, -11.374, 13.552], [-10.779, -11.347, 13.507], [-9.877, -9.674, 14.132], [-9.663, -4.726, 14.294], [-4.987, -9.679, 14.078], [-4.781, -4.956, 14.053], [-4.789, -0.023, 14.166], [0.095, 0.023, 14.024], [-7.346, -7.189, 14.198], [-7.126, -2.373, 14.826], [-12.154, -7.255, 14.138], [-2.392, -2.378, 14.223], [-7.186, -12.138, 14.762], [-12.139, -12.11, 14.672], [-8.317, -6.134, 15.256], [-8.453, -0.977, 15.359], [-3.466, -6.225, 15.19], [-3.328, -1.224, 15.206], [-9.702, -10.086, 16.152], [-14.429, -10.068, 16.031], [-6.356, -8.344, 15.132], [-5.842, -4.728, 15.606], [-11.32, -8.468, 15.113], [-1.387, -3.437, 15.222], [-5.984, -13.57, 15.36], [-11.041, -13.583, 15.214], [-13.21, -12.579, 17.6], [-18.075, -9.666, 17.439], [-13.251, -6.638, 17.086], [-23.002, -18.378, 17.566], [-18.158, -15.541, 17.108], [-13.219, -9.828, 17.386], [-18.184, -6.702, 17.162], [-18.108, -18.512, 17.63], [-13.348, -15.561, 17.237], [-18.121, -12.755, 17.53], [-20.488, -11.157, 17.409], [-15.853, -8.23, 17.039], [-10.867, -5.454, 17.528], [-20.64, -16.886, 17.384], [-15.766, -14.113, 17.204], [-15.697, -11.186, 17.424], [-10.873, -8.314, 17.274], [-15.735, -5.284, 17.483], [-15.735, -17.132, 17.311], [-20.569, -14.025, 17.322], [-16.497, -12.66, 19.78], [-11.634, -9.709, 19.774], [-16.521, -6.828, 19.788], [-16.497, -18.451, 19.808], [-21.367, -15.536, 19.758], [-16.478, -9.718, 19.798], [-11.646, -6.829, 19.772], [-21.368, -18.402, 19.822], [-16.523, -15.551, 19.738], [-11.656, -12.645, 19.82], [-14.067, -11.154, 19.768], [-18.915, -8.272, 19.735], [-14.082, -5.365, 19.83], [-14.109, -16.989, 19.78], [-18.943, -14.103, 19.798], [-18.898, -11.185, 19.832], [-14.093, -8.241, 19.69], [-9.214, -5.372, 19.873], [-18.942, -16.982, 19.817], [-14.106, -14.106, 19.797], [-14.873, -9.72, 22.18], [-10.027, -6.812, 22.18], [-19.718, -18.442, 22.18], [-14.873, -15.535, 22.18], [-19.718, -12.627, 22.18], [-14.873, -12.627, 22.18], [-19.718, -9.72, 22.18], [-14.873, -6.812, 22.18], [-14.873, -18.442, 22.18], [-19.718, -15.535, 22.18], [-17.296, -11.174, 22.18], [-12.45, -8.266, 22.18], [-17.296, -5.359, 22.18], [-17.296, -16.988, 22.18], [-12.45, -14.081, 22.18], [-12.45, -11.174, 22.18], [-17.296, -8.266, 22.18], [-12.45, -5.359, 22.18], [-22.141, -16.988, 22.18], [-17.296, -14.081, 22.18], [-13.258, -12.627, 24.535], [-18.103, -9.72, 24.535], [-13.258, -6.812, 24.535], [-22.949, -18.442, 24.535], [-18.103, -15.535, 24.535], [-13.258, -9.72, 24.535], [-18.103, -6.812, 24.535], [-18.103, -18.442, 24.535], [-13.258, -15.535, 24.535], [-18.103, -12.627, 24.535], [-20.526, -11.174, 24.535], [-15.68, -8.266, 24.535], [-10.835, -5.359, 24.535], [-20.526, -16.988, 24.535], [-15.68, -14.081, 24.535], [-15.68, -11.174, 24.535], [-10.835, -8.266, 24.535], [-15.68, -5.359, 24.535], [-15.68, -16.988, 24.535], [-20.526, -14.081, 24.535]]}, "structure_relaxed_by_DFT": {"cell_angstrom": [[-9.691, 0.0, 0.0], [-4.846, -14.537, 0.0], [0.0, 0.0, 30.035]], "elements": ["O", "O", "O", "O", "O", "O", "O", "O", "O", "O", "O", "O", "Hf", "Hf", "Hf", "Hf", "Hf", "Hf", "Ge", "Ge", "Ge", "Ge", "Ge", "Ge", "O", "O", "O", "O", "O", "O", "O", "O", "O", "O", "O", "O", "O", "O", "O", "O", "O", "O", "O", "O", "O", "O", "O", "O", "Ge", "Ge", "Ge", "Ge", "Ge", "Ge", "Hf", "Hf", "Hf", "Hf", "Hf", "Hf", "O", "O", "O", "O", "O", "O", "O", "O", "O", "O", "O", "O", "O", "O", "O", "O", "O", "O", "O", "O", "O", "O", "O", "O", "Hf", "Hf", "Hf", "Hf", "Hf", "Hf", "Ge", "Ge", "Ge", "Ge", "Ge", "Ge", "O", "O", "O", "O", "O", "O", "O", "O", "O", "O", "O", "O", "O", "O", "O", "O", "O", "O", "O", "O", "O", "O", "O", "O", "Hf", "Hf", "Hf", "Hf", "Hf", "Hf", "Ge", "Ge", "Ge", "Ge", "Ge", "Ge", "O", "O", "O", "O", "O", "O", "O", "O", "O", "O", "O", "O", "Al", "Al", "Al", "Al", "Al", "Al", "Al", "Al", "Al", "Al", "Al", "Al", "Al", "Al", "Al", "Sc", "Sc", "Sc", "Sc", "Sc", "Al", "Al", "Al", "Al", "Al", "Al", "Al", "Al", "Al", "Al", "Al", "Al", "Al", "Al", "Al", "Sc", "Sc", "Sc", "Sc", "Sc", "Al", "Al", "Al", "Al", "Al", "Al", "Al", "Al", "Al", "Al", "Al", "Al", "Al", "Al", "Al", "Sc", "Sc", "Sc", "Sc", "Sc", "Al", "Al", "Al", "Al", "Al", "Al", "Al", "Al", "Al", "Al", "Al", "Al", "Al", "Al", "Al", "Sc", "Sc", "Sc", "Sc", "Sc"], "positions_angstrom": [[-8.645, -8.508, 5.5], [-8.645, -3.663, 5.5], [-3.8, -8.508, 5.5], [-3.8, -3.663, 5.5], [-8.645, -13.354, 5.5], [-13.491, -13.354, 5.5], [-5.892, -6.03, 5.5], [-5.892, -1.184, 5.5], [-10.738, -6.03, 5.5], [-1.046, -1.184, 5.5], [-5.892, -10.876, 5.5], [-10.738, -10.876, 5.5], [-7.268, -4.846, 6.467], [-7.268, -0.0, 6.467], [-2.423, -4.846, 6.467], [-2.423, -0.0, 6.467], [-7.268, -9.692, 6.467], [-12.114, -9.692, 6.467], [-9.691, -7.269, 6.219], [-9.691, -2.423, 6.219], [-4.846, -7.269, 6.219], [-4.846, -2.423, 6.219], [-9.691, -12.115, 6.219], [-4.846, -12.115, 6.219], [-8.451, -6.388, 7.172], [-8.451, -1.542, 7.172], [-3.606, -6.388, 7.172], [-3.606, -1.542, 7.172], [-8.451, -11.233, 7.172], [-13.297, -11.233, 7.172], [-6.086, -8.15, 7.172], [-6.086, -3.304, 7.172], [-10.932, -8.15, 7.172], [-1.24, -3.304, 7.172], [-6.086, -12.996, 7.172], [-10.932, -12.996, 7.172], [-6.171, -5.685, 8.188], [-6.171, -0.84, 8.188], [-11.017, -5.685, 8.188], [-1.326, -0.84, 8.188], [-6.171, -10.531, 8.188], [-11.017, -10.531, 8.188], [-8.366, -8.852, 8.188], [-8.366, -4.007, 8.188], [-3.52, -8.852, 8.188], [-3.52, -4.007, 8.188], [-8.366, -13.698, 8.188], [-13.212, -13.698, 8.188], [-9.691, -9.692, 9.004], [-9.691, -4.846, 9.004], [-4.846, -9.692, 9.004], [-4.846, -4.846, 9.004], [-4.846, -0.0, 9.004], [-0.0, -0.0, 9.004], [-7.269, -7.269, 9.004], [-7.269, -2.423, 9.004], [-2.423, -7.269, 9.004], [-2.423, -2.423, 9.004], [-7.269, -12.114, 9.004], [-12.114, -12.114, 9.004], [-5.682, -8.392, 9.866], [-5.682, -3.546, 9.866], [-10.527, -8.392, 9.866], [-10.527, -3.546, 9.866], [-5.682, -13.237, 9.866], [-10.527, -13.237, 9.866], [-8.855, -6.145, 9.866], [-8.855, -1.3, 9.866], [-4.01, -6.145, 9.866], [-4.01, -1.3, 9.866], [-8.855, -10.991, 9.866], [-4.01, -10.991, 9.866], [-8.123, -8.381, 10.776], [-8.103, -3.554, 10.81], [-3.266, -8.396, 10.743], [-3.28, -3.549, 10.802], [-8.11, -13.235, 10.822], [-12.929, -13.227, 10.785], [-6.451, -6.131, 10.711], [-6.425, -1.305, 10.767], [-11.266, -6.144, 10.795], [-1.572, -1.321, 10.76], [-6.439, -11.024, 10.784], [-11.255, -10.995, 10.805], [-9.662, -7.231, 11.656], [-9.667, -2.428, 11.65], [-4.887, -7.282, 11.574], [-4.886, -2.412, 11.666], [-9.679, -12.108, 11.698], [-4.829, -12.138, 11.67], [-7.312, -9.723, 11.589], [-7.265, -4.865, 11.645], [-12.14, -9.698, 11.596], [-2.424, -4.841, 11.64], [-2.391, -0.008, 11.62], [-7.226, 0.015, 11.638], [-6.001, -8.895, 12.407], [-5.961, -4.032, 12.494], [-10.875, -8.787, 12.469], [-10.866, -3.953, 12.526], [-5.922, -13.712, 12.442], [-10.721, -13.717, 12.443], [-8.548, -5.675, 12.562], [-8.526, -0.871, 12.428], [-3.684, -5.753, 12.507], [-3.626, -0.918, 12.51], [-8.555, -10.521, 12.541], [-3.705, -10.548, 12.498], [-8.532, -8.103, 13.439], [-8.601, -3.26, 13.542], [-3.741, -8.178, 13.319], [-3.754, -3.331, 13.458], [-8.435, -13.005, 13.583], [-13.305, -13.008, 13.415], [-6.021, -6.475, 13.173], [-5.964, -1.553, 13.421], [-10.874, -6.316, 13.433], [-1.124, -1.516, 13.361], [-5.932, -11.351, 13.478], [-10.725, -11.285, 13.477], [-9.794, -9.611, 14.111], [-9.757, -4.711, 14.312], [-4.976, -9.678, 14.052], [-4.897, -4.968, 14.154], [-4.843, -0.001, 14.182], [0.112, -0.006, 14.083], [-7.294, -7.021, 14.347], [-7.112, -2.557, 14.602], [-12.174, -7.255, 14.134], [-2.468, -2.354, 14.139], [-7.248, -12.104, 14.677], [-12.163, -12.024, 14.597], [-8.713, -6.309, 15.26], [-8.266, -1.088, 15.186], [-3.551, -6.288, 15.156], [-3.37, -1.2, 15.135], [-9.776, -10.103, 16.129], [-14.496, -10.078, 16.017], [-6.333, -8.366, 15.073], [-6.343, -5.627, 15.363], [-11.299, -8.464, 15.06], [-1.503, -3.425, 15.165], [-6.02, -13.482, 15.276], [-11.121, -13.504, 15.139], [-13.248, -12.615, 17.504], [-18.114, -9.721, 17.369], [-13.297, -6.67, 17.066], [-23.026, -18.426, 17.363], [-18.201, -15.559, 17.002], [-13.264, -9.908, 17.35], [-18.256, -6.792, 17.137], [-18.274, -18.51, 17.362], [-13.365, -15.698, 17.036], [-18.165, -12.824, 17.404], [-20.55, -11.205, 17.329], [-15.867, -8.349, 16.955], [-10.94, -5.494, 17.432], [-20.585, -16.967, 17.269], [-15.79, -14.234, 17.055], [-15.744, -11.286, 17.256], [-10.936, -8.367, 17.162], [-15.792, -5.367, 17.339], [-15.772, -17.191, 17.18], [-20.635, -14.075, 17.194], [-16.52, -12.735, 19.636], [-11.669, -9.775, 19.668], [-16.553, -6.879, 19.65], [-16.544, -18.529, 19.659], [-21.384, -15.611, 19.627], [-16.504, -9.787, 19.663], [-11.679, -6.887, 19.667], [-21.387, -18.446, 19.685], [-16.53, -15.602, 19.613], [-11.685, -12.707, 19.702], [-14.103, -11.22, 19.664], [-18.941, -8.333, 19.625], [-14.102, -5.398, 19.661], [-14.125, -17.048, 19.627], [-18.963, -14.164, 19.651], [-18.934, -11.254, 19.694], [-14.126, -8.28, 19.526], [-9.243, -5.419, 19.686], [-18.942, -17.029, 19.685], [-14.112, -14.165, 19.649], [-14.903, -9.779, 22.039], [-10.057, -6.872, 22.039], [-19.749, -18.501, 22.039], [-14.903, -15.594, 22.039], [-19.749, -12.686, 22.039], [-14.903, -12.686, 22.039], [-19.748, -9.779, 22.039], [-14.903, -6.872, 22.039], [-14.903, -18.501, 22.039], [-19.748, -15.594, 22.039], [-17.326, -11.233, 22.039], [-12.48, -8.325, 22.039], [-17.326, -5.418, 22.039], [-17.326, -17.048, 22.039], [-12.48, -14.14, 22.039], [-12.48, -11.233, 22.039], [-17.326, -8.325, 22.039], [-12.48, -5.418, 22.039], [-22.171, -17.048, 22.039], [-17.326, -14.14, 22.039], [-13.288, -12.686, 24.394], [-18.133, -9.779, 24.394], [-13.288, -6.872, 24.394], [-22.979, -18.501, 24.394], [-18.133, -15.594, 24.394], [-13.288, -9.779, 24.394], [-18.133, -6.872, 24.394], [-18.133, -18.501, 24.394], [-13.288, -15.594, 24.394], [-18.133, -12.686, 24.394], [-20.556, -11.233, 24.394], [-15.71, -8.325, 24.394], [-10.865, -5.418, 24.394], [-20.556, -17.048, 24.394], [-15.71, -14.14, 24.394], [-15.71, -11.233, 24.394], [-10.865, -8.325, 24.394], [-15.71, -5.418, 24.394], [-15.71, -17.048, 24.394], [-20.556, -14.14, 24.394]]}, "notes_on_the_results": {"warnings": ["The ceramic's top, from which the height is taken, is at its highest O, and 0.98 Å above the bare face's. Of the atoms in its outer 1 Å, 5 of 12 O have risen by 0.11 to 0.98 Å, 3 of 6 Ge have risen by 0.16 to 0.24 Å, 1 of 6 Hf has risen by 0.13 Å, 2 of 6 Ge have sunk by 0.29 to 0.30 Å and 2 of 6 Hf have sunk by 0.10 to 0.13 Å. The rest have kept their heights within 0.1 Å.", "Relaxed from where they part, the two sides would give 1.69 J/m². The work to part is less, since a side lies lower when it's relaxed as it was first made.", "By PET-MAD's energies of known phases, these two would react, by 0.73 eV an atom. This is their contact before any new phase has grown."]}, "run_times": ["search of a film's placings with PET-MAD (224 atoms): 567 s on 16 vCPUs (AMD EPYC).", "r²SCAN+rVV10 relaxation of a slab, 6 runs (80 to 224 atoms): 49 to 4,985 s each on 16 vCPUs (AMD EPYC, Intel Xeon).", "r²SCAN+rVV10 levels of a slab (224 atoms): 225 s on 16 vCPUs (Intel Xeon)."]}